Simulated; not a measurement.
{"formula": "C12H12NaO12Sm", "space_group": "C222_1", "property": "Bader charges", "method": {"name": "r²SCAN+rVV10, with Bader's analysis of the density", "program": "our DFT code", "known_error": "In our tests on ten compounds of lanthanides with 4f in the core, our DFT code's charge on the lanthanide was 0.03 to 0.08 e higher than VASP's, and no other element's differed by more."}, "notes": ["Sites are numbered by element in the order of the structure's list, and are given only where an element's atoms differ by 0.05 e or more.", "A Bader charge is not an oxidation state: in a salt it's usually smaller, and in an alloy it also counts how the atoms share the space.", "Our own script averages the atoms' charges, and gives any maximum of the density on a bond between two like atoms of a non-metal or metalloid to those atoms.", "The remaining notes are on the crystal's structure and ground state.", "Sm is calculated as trivalent, with its 4f electrons held in the core, so their moment and levels are left out. Its PAW file is pslibrary's, regenerated with an added f projector that was set by agreement with VASP.", "Sm's empty 4f level may really lie below the conduction band, and narrow the gap.", "The gap in r²SCAN+rVV10 is usually too narrow, unless a real 4f level lies inside it."], "values": {"mean_charges_e": {"Na": 0.91, "Sm": 2.31, "H": 0.36, "C": 0.64, "O": -1.27}, "charges_of_unlike_sites_e": {"H1": 0.6, "H2": 0.62, "H3": 0.65, "H4": 0.12, "H5": 0.07, "H6": 0.09, "C1": 1.68, "C2": -0.02, "C3": -0.03, "C4": 1.66, "C5": 0.49, "C6": 1.75, "C7": -0.01, "C8": -0.01, "O1": -1.24, "O2": -1.27, "O3": -1.23, "O4": -1.28, "O5": -1.29, "O6": -1.31}, "mean_basin_volumes_Å3": {"Na": 8.8, "Sm": 14.6, "H": 4.0, "C": 8.4, "O": 16.8}}, "structure": {"cell": {"a": 6.821, "b": 30.439, "c": 7.487}, "sites": [["Na", "4b", 0, 0.1398, 0.25], ["Sm", "4b", 0, 0.6946, 0.25], ["H", "8c", 0.1186, 0.1042, 0.5967], ["H", "8c", 0.1085, 0.0996, 0.9113], ["H", "8c", 0.1127, 0.3483, 0.3759], ["H", "8c", 0.2221, 0.2891, 0.2281], ["H", "8c", 0.1866, 0.0322, 0.7664], ["H", "8c", 0.1866, 0.0495, 0.2368], ["C", "4b", 0, 0.4139, 0.25], ["C", "4b", 0, 0.4629, 0.25], ["C", "4b", 0, 0.5541, 0.25], ["C", "4b", 0, 0.6028, 0.25], ["C", "8c", 0.0913, 0.2852, 0.3112], ["C", "8c", 0.1044, 0.2422, 0.4131], ["C", "8c", 0.1773, 0.4687, 0.7425], ["C", "8c", 0.1769, 0.4859, 0.2589], ["O", "8c", 0.009, 0.101, 0.5156], ["O", "8c", 0.0383, 0.2414, 0.5687], ["O", "8c", 0.0795, 0.3198, 0.4375], ["O", "8c", 0.1595, 0.3937, 0.2804], ["O", "8c", 0.1615, 0.3764, 0.7489], ["O", "8c", 0.1774, 0.2093, 0.3343]], "relaxed_in": "r²SCAN+rVV10", "starting_structure": "a measured one from the Crystallography Open Database"}, "ground_state": {"method": "r²SCAN+rVV10", "program": "our DFT code", "energy_above_hull_meV_per_atom": 138, "magnetic_order_without_4f_moments": "none"}, "notes_on_the_results": {"notes": ["The basins leave out 4% of the cell, where the density is under 0.001 electrons per bohr³."]}, "run_times": {"this_property": ["Our DFT code, r²SCAN+rVV10 single point with Bader charges (76 atoms, 48 k-points): 67 s on 16 vCPUs (AMD EPYC)."]}}